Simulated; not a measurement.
{"formula": "Ag3PO4", "space_group": "C2/c", "property": "surface energy and band edges", "of": {"face": "(1 0 -1)", "terminations": ["half a plane of Ag, with O at 0.93 Å beneath it as cut", "half a plane of Ag, with O at 0.93 Å beneath it as cut"]}, "method": {"name": "r²SCAN on a slab, with HSE06 for the band edges that are marked so", "program": "dft", "known_error": "In our tests on ten faces, ionisation energies were on average 0.4 eV off in HSE06 and 0.8 in r²SCAN, and up to 1.1 and 1.7 too low (MgO), and seven faces' affinities 0.3 and 0.4 eV off on average, and up to 0.9 and 1.2; the surface energy is untested."}, "notes": ["The cut leaves half of one plane on each side, and a face that ends in a whole plane can have very different values.", "The cut breaks 15.3 Ag–O (2.32 to 2.52 Å) bonds per nm², besides 7.7 Ag–Ag (3.07 to 3.18 Å) contacts, for the two new faces together.", "The slab's two sides end in the same planes, but their atoms may lie differently, so its energy and stress are their means, and any pair of numbers has one for each.", "The slab is bare and stoichiometric. A learned potential (PET-OMat) chose its cut and starting positions, from which r²SCAN relaxed it, with its middle held. A reconstruction may have been missed.", "The remaining notes are on the crystal's structure and ground state.", "r²SCAN puts Cu's and Ag's filled d levels too high, so such a compound's gap is typically 0.8 to 1.5 eV too narrow, and can close."], "values": {"mean_surface_energy_J_per_m2": 0.48, "ionisation_energy_eV": [5.24, 5.18], "electron_affinity_eV": [4.47, 4.42], "ionisation_energy_hse06_eV": [5.9, 5.83], "electron_affinity_hse06_eV": [4.13, 4.06], "mean_tensile_surface_stress_averaged_over_directions_N_per_m": 0.0, "outer_atoms_move_out_from_slab_middle_A": [{"Ag": -0.58}, {"Ag": -0.59}]}, "structure": {"cell": {"a": 9.996, "b": 4.942, "c": 9.988, "beta": 116.16}, "sites": [["Ag", "4a", 0, 0, 0], ["Ag", "8f", 0.2369, 0.447, 0.0955], ["P", "4e", 0, 0.5084, 0.25], ["O", "8f", 0.084, 0.3278, 0.389], ["O", "8f", 0.1124, 0.312, 0.7224]], "relaxed_in": "r²SCAN", "starting_structure": "a guess, made by putting other elements into another crystal's structure, and relaxing or resizing it with learned potentials", "slab": {"atoms": 160, "thickness_A": 21.2, "surface_cell": {"a": 9.88, "b": 10.57, "gamma": 90.0}}}, "ground_state": {"method": "r²SCAN", "program": "dft", "energy_above_hull_meV_per_atom": 0, "magnetic_order": "none"}, "notes_on_the_results": {"notes": ["Another cut of this face gives 0.5 J/m²."]}, "run_times": {"this_property": ["The learned potential PET-OMat, first guess at the structure, which DFT may not use (16 atoms): 11 s on 4 vCPUs (AMD EPYC).", "The learned potential PET-OMat, screening and relaxations of candidate slabs, 3 runs (at most 128 atoms): from 1.9 min (1 face) to 12 min (15 faces) on 16 vCPUs (Intel Xeon), summing to 17 min.", "r²SCAN relaxation in a fixed cell, 8 runs (cell with vacuum): from 48 s (48 atoms, 15 k-points, 8 steps) to 8.6 min (160 atoms, 9 k-points, 8 steps) on 16 vCPUs (AMD EPYC), summing to 22 min.", "r²SCAN single point, 16 runs: from 15 s (32 atoms, 72 k-points) to 4.0 min (160 atoms, 9 k-points, cell with vacuum) on 16 vCPUs (AMD EPYC), summing to 20 min.", "r²SCAN single point (16 atoms, 144 k-points): 30 s on 4 vCPUs (AMD EPYC).", "r²SCAN single point with band energies, 4 runs (cell with vacuum): from 2.3 min (80 atoms, 18 k-points, bands at 18 k-points) to 7.7 min (160 atoms, 9 k-points, bands at 14 k-points) on 16 vCPUs (AMD EPYC), summing to 19 min.", "r²SCAN single point with band energies, 2 runs (16 atoms, bands at 1 k-point): 12 s (64 k-points) and 15 s (98 k-points) on 4 vCPUs (AMD EPYC).", "HSE06 single point with band energies (16 atoms, 64 k-points, bands at 1 k-point): 22 s on 16 vCPUs (AMD EPYC).", "HSE06 single point, 4 runs (cell with vacuum): from 1.8 min (64 atoms, 6 k-points) to 3.8 min (96 atoms, 4 k-points) on 16 vCPUs (AMD EPYC), summing to 12 min.", "Together these used 24 vCPU-hours.", "These runs were for 4 cuts of its faces together."]}}